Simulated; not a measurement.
{"formula": "VCrFe", "space_group": "P4/nmm", "property": "magnetic moments under pressure", "method": {"name": "r²SCAN, from cells of slightly less and more volume with the shape and atoms relaxed, at 0 K", "program": "dft", "known_error": "In our tests of r²SCAN on three strongly magnetic metals, the net moment's fall with pressure was within 12% of the measured one in two of them, but three times too small in YFe₂, and in 29 crystals whose d ln m/d ln V was 1 or more, another meta-GGA found no magnetic order in half, and typically differed by a factor of two in the rest."}, "notes": ["r²SCAN can give V, Cr or Mn moments that are too large, or that the real metal lacks, and may then make it far too soft. In one test, on ten metals in which a third or more of the atoms were of those elements and had at least 1 μB, three bulk moduli were 24 to 43% below the measured ones, and the rest within 18%.", "The remaining notes are on the crystal's structure and ground state.", "r²SCAN can give a metal moments that are too large, or that the real one lacks, and can choose the wrong order."], "values": {"log_moment_slope_with_log_volume": 1.77, "hydrostatic_bulk_modulus_GPa": 133}, "structure": {"origin_choice": 2, "cell": {"a": 2.945, "c": 8.723}, "sites": [["V", "2c", 0.25, 0.25, 0.2421], ["Cr", "2c", 0.25, 0.25, 0.583], ["Fe", "2c", 0.25, 0.25, 0.9155]], "relaxed_in": "r²SCAN", "starting_structure": "a calculated one from the Alexandria database"}, "ground_state": {"method": "r²SCAN", "program": "dft", "energy_above_hull_meV_per_atom": 0, "magnetic_order": "antiferromagnetic"}, "notes_on_the_results": {"notes": ["With 2% less and more volume (steps of 0.02 in ln V), and the shape and atoms relaxed, in the same magnetic order, the pressure changes by +2.79 and −2.52 GPa, which is a bulk modulus of 133 GPa. Each 1% of volume changes a by 0.34% and c by 0.32%.", "The integral of the spin density's size, which is 2.27 μB per atom, changes by −3.59% when squeezed and by +3.48% when stretched, so d ln m/d ln V is 1.77."]}, "run_times": {"this_property": ["r²SCAN relaxation in a fixed cell, 5 runs (12 atoms, 576 k-points, spin-polarised): from 14 s to 52 s (both of those: 3 steps) on 16 vCPUs, summing to 2.5 min."]}}